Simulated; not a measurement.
{"reaction": "TeH(nPr) → TeH2 + propene", "what": "β-Hydride elimination from nPr in hydrido(propyl)tellurium, in the gas", "ligands": {"nPr": "propyl"}, "about": "Each species is calculated as one uncharged molecule in vacuum, in its lowest form found, whatever its form in a real solid, liquid or vapour. Molecules are chosen to fill series, and some have never been made.", "series": ["β-Hydride elimination from nPr in MH(nPr), in the gas", "β-Hydride elimination from X in TeHX, in the gas"], "method": {"program": "Our DFT code, in Gaussian basis sets, with all electrons and scalar relativity (X2C).", "structures": "Shapes, conformers and spins were searched with the learned potential OrbMol-v2. The lowest few of each spin were then relaxed in PBE0-D3(BJ), which also gave the harmonic vibrations. That used x2c-TZVPPall on C and H, and the energies' basis on other atoms.", "energies": "Single points on those structures, each with a search for lower electronic states, in x2c-TZVPPall (quadruple zeta from K on) with added diffuse functions, and with no counterpoise correction. Open shells are unrestricted, and so is a singlet where that lowers it. Each species has the spin that is lowest in ωB97M-V, which is the main method. ωB97M(2) is a double hybrid.", "CCSD(T)": "On restricted Hartree–Fock orbitals, in x2c-TZVPPall, plus MP2's change on going to x2c-QZVPPall with added diffuse functions. Hf to Hg instead have cc-pwCVTZ-PP and cc-pwCVQZ-PP, with core potentials. The valence is correlated, with any shells just under it, and the rest is frozen. It isn't extrapolated to a complete basis.", "ωB97M-V in PySCF": "A repeat in a second code, PySCF, on the same structures, in def2-TZVPPD, which has core potentials beyond Kr and otherwise no relativity.", "thermal_terms": "An ideal gas at 1 bar, of rigid rotors with PBE0-D3(BJ)'s unscaled harmonic vibrations. The entropy of modes under about 100 cm⁻¹ is damped by Grimme's formula. Only one conformer counts, so entropies and free energies of floppy molecules are rough. All the methods share these terms, and the spin–orbit shift.", "charges_and_bond_orders": "Intrinsic charges and spin populations come from our DFT code's own form of intrinsic atomic orbitals, and bond orders are Wiberg–Mayer indices in similar orbitals.", "spin_orbit_coupling": "Its shift is that of self-consistent two-component PBE0, in a triple-zeta basis with spin–orbit core potentials on heavy atoms. A light degenerate radical has its first-order lowering instead, and a free F, Cl or Br atom has its hydride's shift plus that lowering (an atom's from our DFT code's built-in PBE atom)."}, "check_against_measurements": "This kind of step is unchecked, as the check had no such case. On 16 measured enthalpies of reductive elimination (of H2, CH4, SiH4 or a halogen, mostly from groups 13 and 14), ωB97M-V is off by a mean of 11 kJ/mol (3.7%), and passes the marks that were set beforehand.", "check_of_the_search": "Of 139 random reactions that were searched again, with 2.5 times the effort and other random starts, 0 of 263 species and 2 of 32 saddles came out over 4 kJ/mol lower. The largest fall in a barrier was 41 kJ/mol (13%). The reaction enthalpies moved by a mean of 0.1 kJ/mol (0.04%). That leaves out 1 whose repeat hadn't ended.", "doubts": ["Some of these results are doubtful; see the notes after them."], "products_less_reactants": {"enthalpy_at_298_K_kJ_per_mol": {"ωB97M-V": 81.6, "PBE0-D3(BJ)": 94.5, "r²SCAN-D4": 84.8, "ωB97M(2)": 85.4, "CCSD(T)": 82.9, "ωB97M-V in PySCF": 81.8}, "agreement": "The 6 values agree on its sign. They span 13 kJ/mol, or 16% of ωB97M-V's.", "its_parts_kJ_per_mol": {"ωB97M-V electronic energy": 100.5, "spin–orbit shift": 0.1, "PBE0-D3(BJ) zero-point energy": -23.5, "heating to 298 K": 4.4}, "PBE0-D3(BJ)_entropy_at_298_K_J_per_mol_K": 151, "ωB97M-V_Gibbs_energy_at_1_bar_kJ_per_mol": {"298 K": 37, "500 K": 6, "700 K": -25}, "D3(BJ)_dispersion's_part_of_PBE0's_value_kJ_per_mol": 10.5}, "barrier": {"path": "One step, in the reactant's spin, in which a hydrogen moves from the ligand's β carbon to the centre, through a four-membered ring. No other mechanism was searched, and one may be faster.", "search": "It's the lowest found in 16 tries with the learned potential OrbMol-v2, refined in PBE0-D3(BJ). It was followed downhill to both sides in PBE0-D3(BJ) too.", "check_against_measurements": "This reaction counts as unchecked, as the check had too few cases like it. A check on 9 measured activation energies (of β-hydride elimination from alkyls of B, Al and Ga, and of the decay of SiH4, Si2H6 and GeH4) missed its marks, as only 5 gave a saddle in PBE0. With ωB97M-V added for such saddles, 9 of the same cases give one, and ωB97M-V is off by a mean of 10 kJ/mol (6.3%), and most on Si2H6, whose saddle lies under its products. Its changes between like molecules are 83% off, and too few are clear for a verdict.", "from_the_separate_reactants_to_the_saddle_without_tunnelling": {"enthalpy_at_298_K_kJ_per_mol": {"ωB97M-V": 216.8, "PBE0-D3(BJ)": 207.4, "r²SCAN-D4": 187.7, "ωB97M(2)": 229.0}, "agreement": "The 4 values agree on its sign. They span 41 kJ/mol, or 19% of ωB97M-V's.", "no_value": {"CCSD(T)": "A species has opposed spins, which this run wasn't set up to hold.", "ωB97M-V in PySCF": "A species has opposed spins, which this run wasn't set up to hold."}, "its_parts_kJ_per_mol": {"ωB97M-V electronic energy": 245.9, "spin–orbit shift": -14.3, "PBE0-D3(BJ) zero-point energy": -18.0, "heating to 298 K": 3.2}, "PBE0-D3(BJ)_entropy_at_298_K_J_per_mol_K": 27, "ωB97M-V_Gibbs_energy_at_1_bar_kJ_per_mol": {"298 K": 209, "500 K": 204, "700 K": 200}, "D3(BJ)_dispersion's_part_of_PBE0's_value_kJ_per_mol": 2.7}, "saddle_in_PBE0-D3(BJ)": {"imaginary_wavenumber_cm⁻¹": 141, "breaking": [{"bond": "C–H", "length_Å": 1.13, "order": 0.81}, {"bond": "Te–C", "length_Å": 3.727, "order": 0.14}], "forming": [{"bond": "Te–H", "length_Å": 2.45, "order": 0.1}], "moving_hydrogen's_intrinsic_charge_e": 0.15, "centre's_intrinsic_charge_e": -0.08, "atoms_Å": "Te 0.000 0.000 0.000; H 0.400 -0.249 1.594; C -3.590 1.160 -1.612; C -2.233 1.747 -1.958; C -1.603 1.190 -3.147; H -4.320 1.375 -2.395; H -3.967 1.568 -0.674; H -3.522 0.076 -1.501; H -1.551 1.561 -1.076; H -2.262 2.841 -2.008; H -0.789 1.704 -3.642; H -1.859 0.197 -3.496"}}, "rates": {"method": "Transition-state theory for this one path, with no tunnelling or recrossing. It's capped where the step or its reverse would outrun the collisions of hard spheres 5 Å across. It's the forward rate alone, in the high-pressure limit, so a small molecule at a reactor's pressure can be far slower, and a surface far faster. The rates aren't checked against measurements, and an error of 10 kJ/mol changes one 8-fold at 300 °C. The methods share their entropies, whose error can be tenfold too, and isn't in the spread.", "200 °C": {"log10_of_the_rate_per_s": {"ωB97M-V": -9.6, "PBE0-D3(BJ)": -8.6, "r²SCAN-D4": -6.4, "ωB97M(2)": -11.0}, "spread_across_methods_in_powers_of_ten": 4.6, "in_ωB97M-V": {"set_by": "the saddle", "ΔH_kJ_per_mol": 218, "log10_of_the_prefactor_of_exp(−ΔH/RT)_per_s": 14.4}}, "300 °C": {"log10_of_the_rate_per_s": {"ωB97M-V": -5.4, "PBE0-D3(BJ)": -4.6, "r²SCAN-D4": -2.8, "ωB97M(2)": -6.5}, "spread_across_methods_in_powers_of_ten": 3.8, "in_ωB97M-V": {"set_by": "the saddle", "ΔH_kJ_per_mol": 218, "log10_of_the_prefactor_of_exp(−ΔH/RT)_per_s": 14.5}}, "400 °C": {"log10_of_the_rate_per_s": {"ωB97M-V": -2.4, "PBE0-D3(BJ)": -1.7, "r²SCAN-D4": -0.2, "ωB97M(2)": -3.4}, "spread_across_methods_in_powers_of_ten": 3.2, "in_ωB97M-V": {"set_by": "the saddle", "ΔH_kJ_per_mol": 218, "log10_of_the_prefactor_of_exp(−ΔH/RT)_per_s": 14.5}}}, "species": [{"species": "TeH(nPr)", "name": "hydrido(propyl)tellurium", "formula": "C3H8Te", "spin": "singlet", "starts_relaxed": {"by the learned potential": 32, "by DFT, until clearly higher": 3}, "in_PBE0-D3(BJ)": {"bonds_to_the_centre": [{"ligand": "H", "count": 1, "distances_Å": {"Te–H": 1.658}, "bond_order": 0.99, "relaxed_force_constant_N_per_m": 272, "ligand's_intrinsic_charge_e": -0.03}, {"ligand": "nPr", "count": 1, "distances_Å": {"Te–C": 2.157}, "bond_order": 0.98, "relaxed_force_constant_N_per_m": 199, "ligand's_intrinsic_charge_e": -0.09}], "angles_degrees": {"C–Te–H": [95]}, "centre's_charge_e": {"intrinsic": 0.12, "Bader": 0.39}, "dipole_moment_D": 1.47, "highest_filled_level_eV": -6.08, "orbital_gap_eV": 5.4, "zero_point_energy_kJ_per_mol": 264.0, "entropy_at_298_K_J_per_mol_K": 342, "strongest_harmonic_infrared_bands_[cm⁻¹,km/mol]": [[1220, 22], [2148, 45], [3024, 31], [3116, 25], [3127, 26]], "atoms_Å": "Te 0.000 0.000 0.000; H -1.017 -1.304 -0.120; C -3.369 0.826 -0.919; C -2.240 1.785 -1.244; C -0.935 1.101 -1.601; H -3.547 0.134 -1.746; H -4.299 1.363 -0.727; H -3.136 0.234 -0.032; H -2.076 2.463 -0.403; H -2.530 2.412 -2.096; H -0.171 1.823 -1.891; H -1.054 0.398 -2.426"}}, {"species": "TeH2", "name": "tellurium dihydride", "formula": "H2Te", "spin": "singlet", "starts_relaxed": {"by the learned potential": 8, "by DFT, until clearly higher": 3}, "in_PBE0-D3(BJ)": {"bonds_to_the_centre": [{"ligand": "H", "count": 2, "distances_Å": {"Te–H": 1.656}, "bond_order": 1.0, "relaxed_force_constant_N_per_m": 276, "ligand's_intrinsic_charge_e": -0.01}], "angles_degrees": {"H–Te–H": [90]}, "centre's_charge_e": {"intrinsic": 0.01, "Bader": 0.42}, "dipole_moment_D": 0.21, "highest_filled_level_eV": -6.61, "orbital_gap_eV": 5.82, "zero_point_energy_kJ_per_mol": 31.2, "entropy_at_298_K_J_per_mol_K": 228, "strongest_harmonic_infrared_bands_[cm⁻¹,km/mol]": [[885, 11], [2166, 65]], "atoms_Å": "Te 0.000 0.000 0.000; H -1.625 -0.121 -0.298; H 0.257 -1.462 -0.734"}}, {"species": "propene", "name": "propene", "formula": "C3H6", "smiles": "C=CC", "spin": "singlet"}], "notes_on_the_results": {"doubts": ["In ωB97M-V, the saddle is a mixture of spins (⟨S²⟩ is 0.93, against 0.00 for a pure singlet), and its energy isn't corrected for that.", "CCSD(T) is unsure for the saddle, whose T1 diagnostic is 0.061.", "Our DFT code warned of the saddle in CCSD(T) (other roots), so that method's value is less sure."]}, "run_times": ["search over shapes, conformers and spins, with the learned potential OrbMol-v2, 3 runs (3 to 12 atoms): 14 to 68 s each on 4 vCPUs (AMD EPYC).", "PBE0-D3(BJ) relaxations and vibrations, in our DFT code, 3 runs (3 to 12 atoms): 12 to 185 s each on 4 vCPUs (AMD EPYC).", "single points in four functionals, with PBE0's charges and bond orders, in our DFT code, 4 runs (3 to 12 atoms): 13 to 214 s each on 4 vCPUs (AMD EPYC).", "PBE0 single points without and with spin–orbit coupling, in our DFT code, 4 runs (3 to 12 atoms): 3 to 82 s each on 4 vCPUs (AMD EPYC).", "CCSD(T) in a triple-zeta basis, and MP2 in a quadruple-zeta one, in our DFT code, 2 runs (12 atoms): 38 to 60 s each on 16 vCPUs (AMD EPYC).", "CCSD(T) in a triple-zeta basis, and MP2 in a quadruple-zeta one, in our DFT code (3 atoms): 4 s on 4 vCPUs (AMD EPYC).", "CCSD(T) in a triple-zeta basis, and MP2 in a quadruple-zeta one, in our DFT code (9 atoms): 7 s on 8 vCPUs (AMD EPYC).", "search for the saddle point, with the learned potential OrbMol-v2 (12 atoms): 123 s on 4 vCPUs (AMD EPYC).", "PBE0-D3(BJ) saddle search and vibrations, in our DFT code (12 atoms): 756 s on 4 vCPUs (AMD EPYC)."]}